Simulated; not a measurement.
{"formula": "AgAlSe2", "space_group": "I-42d", "property": "an insulator's gap by self-consistent GW, with excitons in the screening", "method": {"name": "QSGW with the vertex, starting from the crystal as relaxed in r²SCAN", "program": "VASP 6.6.1; our DFT code", "as_run": ["QSGW with the vertex, by VASP on top of our DFT code's G₀W₀, on the structure that r²SCAN relaxed in our DFT code, without spin–orbit coupling or phonons. Starting from HSE06, the levels and orbitals are iterated in both G and the screening, first plainly and then with the attraction between electrons and holes in the screening."], "by_quantity": ["band gap, least direct gap: QSGW with the vertex"], "in_general": "Quasiparticle self-consistent GW, with a vertex that adds the attraction between electrons and holes to its screening, and so removes most of plain QSGW's excess. A like method missed measured gaps by 0.3 eV on average over 101 crystals (Großmann and colleagues, 2025). Spin–orbit coupling and phonons, which both narrow gaps, are left out. Our DFT code calculates the first step and VASP the further cycles. Our own scripts extrapolate the first step in plane waves and k-points, add the cycles' change, corrected for their coarse mesh, and interpolate onto denser bands.", "caveats": ["The vertex's step is from 16 k-points, with 26 filled bands and 24 empty ones. The numerical error is about ±0.23 eV, its largest part from the vertex's bands and cycles."]}, "notes": ["QSGW with the vertex, by VASP on top of our DFT code's G₀W₀, on the structure that r²SCAN relaxed in our DFT code, without spin–orbit coupling or phonons. Starting from HSE06, the levels and orbitals are iterated in both G and the screening, first plainly and then with the attraction between electrons and holes in the screening.", "The attraction between electrons and holes makes the electrons screen more strongly, and that is what narrows the gap."], "values": {"band_gap_by_QSGW_with_the_vertex_in_eV": 2.89, "least_direct_gap_by_QSGW_with_the_vertex_in_eV": 2.89}, "structure": {"cell": {"a": 6, "c": 10.939}, "sites": [["Ag", "4a", 0, 0, 0], ["Al", "4b", 0, 0, 0.5], ["Se", "8d", 0.2876, 0.25, 0.125]], "relaxed_in": "r²SCAN", "starting_structure": "a measured one from the Crystallography Open Database"}, "notes_on_the_results": {"notes": ["Band gap by QSGW with the vertex: 2.89 eV, direct, at Γ.", "Between the two edge states HSE06 gives a gap of 2.31 eV, one step of GW from it gives 2.84, QSGW gives 3.19 and QSGW with the vertex gives 2.89."], "on_the_method": {"uncertainty_of_the_calculation": {"band gap": "0.23 eV"}}}, "run_times": {"this_calculation": ["Our DFT code, G₀W₀@HSE06 quasiparticle energies with their ground state, 2 runs (8 atoms, 501 bands, 100 eV screening cutoff): 56 s (16 k-points) and 1.8 min (32 k-points) on 4 vCPUs (AMD EPYC).", "Our DFT code, G₀W₀@r²SCAN quasiparticle energies with their ground state, 4 runs (8 atoms, 4 k-points): from 7 s (501 bands, 100 eV screening cutoff) to 67 s (1,936 bands, 260 eV screening cutoff) on 4 vCPUs (AMD EPYC), summing to 1.9 min.", "Our DFT code, r²SCAN single point with band energies, 2 runs (8 atoms, 75 k-points): 5 s (bands at 1 k-point) and 6 s (bands at 6 k-points) on 4 vCPUs (AMD EPYC)."]}}